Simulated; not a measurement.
{"formula": "LiPtGa2", "space_group": "Fm-3m", "property": "relaxed structure and formation energy", "method": {"name": "r²SCAN", "program": "dft", "known_error": "On alloys and other crystals with few anions or none in our tests, it missed measured formation enthalpies by 0.05 eV per atom and volumes by 1.5% on average. Its competing phases and elements may have used one too. Put on one zero, their energies agreed within 0.13 meV per atom in nine of ten, but about one magnetic run in fifty ended in another state."}, "notes": ["A learned potential took the relaxation's first steps, and DFT finished it. No distortion of lower symmetry was looked for, except any that an order of spins or orbitals brings, so the crystal may be unstable against one.", "The values with spin–orbit coupling rest on a further run, with no atom moved. All the others leave it out.", "The hull is built from a list of measured and predicted phases of these elements, in the same method. Most of those were relaxed by a learned potential and then loosely by DFT, which in a few left the potential's cell as it was.", "In our tests the cohesive energies of 22 transition metals missed by 0.4 eV per atom on average, and a compound carries its elements' errors in proportion.", "The states at the Fermi level are averaged over about 0.1 eV.", "The formation energy is relative to bcc Li, fcc Pt and α-Ga.", "Our list of phases has no other structure of this formula, so none was compared."], "values": {"formation_energy_eV_per_atom": -0.651, "energy_above_hull_meV_per_atom": 14, "cohesive_energy_eV_per_atom": 3.89, "band_gap_eV": 0.0, "states_at_fermi_level_per_eV_per_atom": 0.21, "unenhanced_sommerfeld_coefficient_mJ_per_K2_per_mol_of_atoms": 0.51, "density_g_per_cm3": 9.98, "volume_Å3_per_atom": 14.21, "magnetic_order": "none", "formation_energy_with_spin_orbit_eV_per_atom": -0.643, "band_gap_with_spin_orbit_eV": 0.0, "states_at_fermi_level_with_spin_orbit_per_eV_per_atom": 0.21, "dimensions_of_bonding": 3, "is_polar": false, "nearest_neighbours_Å": {"Li–Ga": 2.64, "Pt–Ga": 2.64}, "neighbours": {"Li": "8 Ga at 2.64 Å and 6 Pt at 3.05 Å", "Pt": "8 Ga at 2.64 Å and 6 Li at 3.05 Å", "Ga": "4 Li at 2.64 Å, 4 Pt at 2.64 Å and 6 Ga at 3.05 Å"}, "lowest_mixture_of_other_formulas": [{"formula": "LiPt2Ga4", "space_group": "R-3m", "share_of_atoms": 0.583, "formation_energy_eV_per_atom": -0.662, "structure_is_by_analogy": true}, {"formula": "Li2PtGa2", "space_group": "R-3m", "share_of_atoms": 0.417, "formation_energy_eV_per_atom": -0.671, "structure_is_from": "Alexandria"}], "energy_above_that_mixture_meV_per_atom": 14}, "measured": ["Measured at an unlisted temperature: a = 6.055 Å (Czybulka et al., Journal of the Less-Common Metals 161, 303, 1990; COD 1527269). The relaxed volume is 2.4% larger.", "Measured: volume 13.87 Å³/atom (diffraction)."], "structure": {"cell": {"a": 6.103}, "sites": [["Li", "4a", 0, 0, 0], ["Pt", "4b", 0.5, 0.5, 0.5], ["Ga", "8c", 0.25, 0.25, 0.25]], "relaxed_in": "r²SCAN", "before_relaxation": {"source": "a measured one from the Crystallography Open Database", "space_group": "Fm-3m", "cell": {"a": 6.055}, "sites": [["Li", "4a", 0, 0, 0], ["Pt", "4b", 0.5, 0.5, 0.5], ["Ga", "8c", 0.25, 0.25, 0.25]]}}, "notes_on_the_results": {"notes": ["The relaxed crystal is itself among the listed phases, one from the Materials Project, and the Materials Project or the COD lists a sample in its space group.", "No moments survive from a start with parallel spins."]}, "run_times": {"relaxation_and_ground_state": ["r²SCAN single point, 3 runs (4 atoms): from 3 s (8×8×8 k-mesh, light settings) to 7 s (8×8×8 k-mesh, spin-polarised, light settings) on 4 vCPUs (Intel Xeon), summing to 14 s.", "r²SCAN relaxation, 2 runs (4 atoms, 4 steps): 3 s (9×9×9 k-mesh) and 8 s (16×16×16 k-mesh) on 4 vCPUs.", "r²SCAN single point with band energies (4 atoms, 9×9×9 k-mesh, bands at 132 k-points): 4 s on 4 vCPUs (Intel Xeon 6975P-C).", "r²SCAN single point with density of states (4 atoms, 13×13×13 k-mesh): 4 s on 4 vCPUs (AMD EPYC 9R45).", "r²SCAN+SOC single point with density of states (4 atoms, 13×13×13 k-mesh): 8 s on 4 vCPUs (AMD EPYC 9R45).", "Together these used 2.7 vCPU-minutes."]}}